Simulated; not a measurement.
{"film": "amorphous Ga–Zn oxide (Ga:Zn = 1:1)", "defect": "an oxygen vacancy", "method": "Plane-wave PAW DFT in VASP 6.6.1, with the potentials In_d, Ga_d_GW, Zn, O and H, at 450 eV, in a periodic amorphous cell of about 72 metal atoms, made self-consistent at the one k-point (¼, ¼, ¼). Each run begins with a rough one in PBEsol, which in a charged cell gives a BRMIX warning, as it starts from neutral atoms. Every run is a single point at a structure that r²SCAN relaxed in our DFT code, in a cell that a learned potential had quenched. A defect's structure is a minimum from a search about one site. It needn't be the lowest there, nor its charge the stable one. The cell has one defect for about 100 O, and a uniform background cancels any charge. Its O are matched to the perfect film's by the least movement, which also names any vacant site, and a distance from the defect is from the nearest of that site and its H. The O K edge is the absorption of X-rays by one O's 1s electron, in the dipole approximation, as the mean of three polarisations. The cell is made self-consistent, without spin, with a whole 1s electron or half of one taken from that O and from the cell, in the meta-GGA r²SCAN or LAK. With that density held, the empty levels are found at four special k-points. A line's energy is its level, plus the cost in total energy of the whole hole in the same functional, plus one constant for each method, which puts crystalline ZnO's highest peak at 537.6 eV, the median of seven published spectra, which span 1.1 eV. Lines are Gaussians, 1 eV wide at half height, and there are no vibrations or excitations of a second electron. Everything is for 528 to 548 eV. The edge is where the cross-section first reaches 0.25 Mb, the mean energy is weighted by it, and a peak is a maximum that stands out by 3% of the highest. An initial-state shift is the depth of r²SCAN's 1s level with no hole, less the mean in the perfect cell. For that, the levels of the half of the atoms that lie furthest from the defect are aligned with the perfect cell's. The O is the hydroxyl's, or at a vacancy the one within 4 Å whose level the vacancy changes most, up or down. It's compared with the O at the same site of the perfect film. A film's spectrum would be the mean over all its O. In, Ga and Zn count as bonded to O within 2.65, 2.35 and 2.5 Å, and to H within 2.45, 2.2 and 2.25, and H to O within 1.3.", "film's_making": "The film is modelled by 8 cubic, periodic and stoichiometric cells of 162 atoms, with no surface and no hydrogen of their own. A learned potential cooled each from a melt, at 10 K/ps from 1,900 to 700 K, at no pressure. r²SCAN relaxed the cells to zero pressure, though a cube keeps a shear stress of about 1 GPa, and aged them: it put a vacancy (neutral, and +2) or a proton at each O, or a hydride beside each metal atom, relaxed, undid that and relaxed again, and kept any form that was over 0.04 eV lower with no O–O or metal–metal bond. A wider search can still find lower ones. A sputtered or ALD film isn't made so, and its structure may differ.", "known_errors": "At three sites in r²SCAN with a whole hole, a 3×3×3 mesh in place of the four k-points changed the cross-section by 1% on average, and moved the edge and peaks by at most 0.1 eV, though a faint peak can come or go. No larger cell was tried, and no second code has repeated a spectrum.", "lab_check": "Six measured peaks of crystalline β-Ga₂O₃, In₂O₃ and Mg(OH)₂ were compared with our nearest ones. On the scale that we had fixed beforehand, from the highest peaks of ZnO and MgO, r²SCAN's with a whole hole were 1.0 eV off on average, or 30% of the peaks' spacing, which misses our bar of 15%. That matched different peaks of MgO, so after seeing the spectra we set the scale here on ZnO alone. On it the miss is 0.5 eV (15%) with a whole hole in either functional, which is no fresh test. Half a hole does as well on the oxides, but gives no separate first peak in the hydroxide. The heights weren't checked, and we found no measured spectrum of a film like these or of a defect.", "series": "O K edges: oxygen vacancies in amorphous Ga–Zn oxide (Ga:Zn = 1:1)", "cell": {"name": "cell 5, site 79", "atoms_with_no_defect": "Ga36 Zn36 O90", "side_Å": 12.7, "film's_density_g/cm³": 5.17}, "charge": "0", "metals_about_the_vacant_site_in_the_perfect_film": "Ga3", "atoms_within_4_Å_of_the_defect_or_described_below,_by_their_numbers_in_this_cell,_xyz_in_Å": "the vacant site: 0.00 0.00 0.00; Ga 15: 0.48 -0.88 -1.23; Ga 32: -1.67 0.04 0.01; Ga 10: 1.20 2.06 0.28; O 93: 0.95 1.09 2.17; O 125: 0.67 2.11 -1.48; O 159: 2.34 -0.35 -1.25; O 144: -2.30 0.93 1.55; O 140: -2.31 1.21 -1.34; Zn 61: -0.82 1.41 -2.54; O 124: 0.01 -0.41 -3.03; O 81: 0.55 -2.73 -1.48; O 85: -3.15 -1.15 -0.43; Zn 64: 0.41 -0.48 3.35; O 115: 0.07 3.29 1.04; O 83: -2.35 -1.89 2.00; Zn 41: 3.58 -0.83 0.28; O 129: 2.98 2.08 0.61; Ga 33: 0.06 2.70 2.79; O 113: 2.92 -2.55 0.76", "O": "atom 93", "is": "the most changed O within 4 Å", "neighbours_(and_how_many_O_each_metal_has)": "Ga at 1.94 Å (4 O), Zn at 2.01 Å (4 O), Zn at 2.04 Å (4 O), Ga at 2.14 Å (4 O)", "from_the_defect_Å": 2.61, "in_the_perfect_film": "Ga at 1.88 Å (4 O), Zn at 1.94 Å (4 O), Zn at 1.95 Å (4 O), Ga at 2.32 Å (5 O)", "moved_from_there_Å": 0.29, "initial-state_shift_in_r²SCAN_eV": 0.77, "of_which_the_change_from_the_perfect_film_eV": 0.61, "absorption_in_the_perfect_film": {"cross-section_in_Mb_at_every_0.5_eV_from_528_eV": {"r²SCAN, whole hole": "0.00 0.00 0.00 0.00 0.00 0.00 0.01 0.03 0.09 0.25 0.55 0.99 1.33 1.37 1.10 0.83 0.75 0.68 0.62 0.64 0.63 0.55 0.47 0.44 0.50 0.56 0.53 0.50 0.52 0.58 0.65 0.62 0.50 0.42 0.40 0.39 0.36 0.34 0.36 0.39 0.39", "r²SCAN, half a hole": "0.00 0.00 0.00 0.00 0.00 0.00 0.02 0.06 0.14 0.27 0.46 0.76 1.12 1.30 1.19 1.04 0.98 0.88 0.85 0.87 0.81 0.68 0.55 0.54 0.63 0.66 0.63 0.57 0.57 0.70 0.80 0.76 0.62 0.54 0.50 0.46 0.42 0.41 0.44 0.44 0.45", "LAK, whole hole": "0.00 0.00 0.00 0.00 0.00 0.00 0.01 0.04 0.11 0.31 0.66 1.10 1.33 1.24 0.96 0.77 0.70 0.63 0.60 0.64 0.62 0.53 0.43 0.40 0.47 0.54 0.53 0.50 0.51 0.58 0.63 0.59 0.47 0.40 0.39 0.37 0.35 0.35 0.37 0.38 0.37"}, "peaks_in_eV_(and_Mb)": {"r²SCAN, whole hole": "534.3 (1.40), 540.5 (0.56), 543.1 (0.65)", "r²SCAN, half a hole": "534.5 (1.30), 540.5 (0.66), 543.1 (0.81)", "LAK, whole hole": "534.1 (1.34), 537.6 (0.64), 540.6 (0.54), 543.0 (0.63)"}, "edge_eV": {"r²SCAN, whole hole": 532.5, "r²SCAN, half a hole": 532.44, "LAK, whole hole": 532.39}, "mean_energy_eV": {"r²SCAN, whole hole": 538.86, "r²SCAN, half a hole": 539.16, "LAK, whole hole": 538.8}}, "absorption_with_the_defect": {"cross-section_in_Mb_at_every_0.5_eV_from_528_eV": {"r²SCAN, whole hole": "0.00 0.00 0.00 0.00 0.00 0.00 0.00 0.02 0.09 0.36 0.85 1.34 1.53 1.34 1.05 0.78 0.62 0.55 0.50 0.49 0.52 0.51 0.50 0.49 0.48 0.51 0.54 0.56 0.56 0.59 0.64 0.63 0.54 0.43 0.38 0.35 0.34 0.36 0.39 0.37 0.36", "r²SCAN, half a hole": "0.00 0.00 0.00 0.00 0.00 0.00 0.01 0.05 0.16 0.37 0.72 1.17 1.42 1.43 1.29 1.07 0.87 0.74 0.65 0.65 0.66 0.63 0.61 0.56 0.55 0.58 0.63 0.64 0.65 0.72 0.81 0.80 0.67 0.54 0.46 0.43 0.43 0.44 0.42 0.41 0.43", "LAK, whole hole": "0.00 0.00 0.00 0.00 0.00 0.00 0.00 0.02 0.12 0.46 0.97 1.41 1.45 1.21 0.94 0.70 0.57 0.50 0.46 0.46 0.51 0.52 0.50 0.47 0.45 0.48 0.52 0.55 0.55 0.58 0.62 0.61 0.53 0.42 0.38 0.35 0.34 0.36 0.39 0.37 0.36"}, "peaks_in_eV_(and_Mb)": {"r²SCAN, whole hole": "533.9 (1.53), 543.1 (0.64)", "r²SCAN, half a hole": "534.2 (1.45), 543.2 (0.82)", "LAK, whole hole": "533.8 (1.49), 538.3 (0.52), 543.2 (0.62)"}, "edge_eV": {"r²SCAN, whole hole": 532.34, "r²SCAN, half a hole": 532.23, "LAK, whole hole": 532.24}, "mean_energy_eV": {"r²SCAN, whole hole": 538.69, "r²SCAN, half a hole": 538.91, "LAK, whole hole": 538.65}}, "change_from_the_perfect_film_eV": {"edge": {"r²SCAN, whole hole": -0.16, "r²SCAN, half a hole": -0.21, "LAK, whole hole": -0.14}, "mean energy": {"r²SCAN, whole hole": -0.17, "r²SCAN, half a hole": -0.24, "LAK, whole hole": -0.15}}, "run_times": ["r²SCAN ground state, with core levels and field gradients, in VASP, 2 runs (161 to 162 atoms): 520 to 818 s each on 16 vCPUs (AMD EPYC, Intel Xeon).", "r²SCAN single point with a core hole, and its absorption at that density, in VASP, 2 runs (161 to 162 atoms): 1,712 to 1,758 s each on 16 vCPUs (AMD EPYC, Intel Xeon).", "r²SCAN single point with half a core hole, and its absorption at that density, in VASP, 2 runs (161 to 162 atoms): 1,749 to 2,265 s each on 16 vCPUs (AMD EPYC, Intel Xeon).", "LAK single point with a core hole, and its absorption at that density, in VASP, 2 runs (161 to 162 atoms): 2,122 to 2,410 s each on 16 vCPUs (AMD EPYC, Intel Xeon).", "LAK ground state, with core levels and field gradients, in VASP, 2 runs (161 to 162 atoms): 539 to 654 s each on 16 vCPUs (Intel Xeon)."]}